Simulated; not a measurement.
{"formula": "Mg3Se2S", "space_group": "Cc", "property": "phonon spectrum", "method": {"name": "harmonic phonons by finite displacements in r²SCAN+rVV10", "program": "The DFT code for the forces and phonopy 4.13 for the dynamical matrices, with our own scripts for the force constants, their interpolation and the sums", "known_error": "In our tests of r²SCAN on insulators without moments, the highest optical frequency at Γ, without any longitudinal shift, was typically 1.3% from the measured one (91 crystals) and the entropy at 298 K 1.2% (62), with nine in ten within about 6 and 4%, but one soft polar mode was 30% too low. Those tests had phonopy's usual interpolation, and not this one, which hasn't been tested against measurement. It's least sure for the softest sound waves, which it can make too stiff or too soft, and so for the displacements, above all in layers, chains or molecules."}, "notes": ["The force constants are from frozen waves at 6 distinct wavevectors, on a superlattice that is at least 14 Å across.", "The LO–TO splitting is from Born charges and ε∞ found by perturbation theory with r²SCAN.", "The optical frequencies at Γ are without the shift of the longitudinal modes.", "The sums over the modes are given whether or not the crystal survives to each temperature, and leave out anharmonicity and thermal expansion.", "An instability between the calculated wavevectors could be missed, as could a weak one to a uniform strain.", "The Debye temperature is that of a Debye spectrum with the same mean frequency, and can lie far from the usual one, which rests on the sound waves.", "Wavevectors q are in the reciprocal axes of the conventional cell. After ≡ comes the shortest equivalent one.", "The remaining notes are on the crystal's structure and ground state.", "The gap in r²SCAN+rVV10 is typically 20 to 30% too narrow, by our tests."], "structure": {"cell": {"a": 7.143, "b": 12.379, "c": 7.138, "beta": 109.4}, "sites": [["Mg", "4a", 0, 0.0774, 0], ["Mg", "4a", 0.0032, 0.2436, 0.5133], ["Mg", "4a", 0.0176, 0.4162, 0.0138], ["Se", "4a", 0.3811, 0.0839, 0.1337], ["Se", "4a", 0.3824, 0.2525, 0.6336], ["S", "4a", 0.3818, 0.4186, 0.1342]], "relaxed_in": "r²SCAN+rVV10", "starting_structure": "a calculated one from the Alexandria database"}, "values": {"has_imaginary_modes": false, "highest_frequency_cm-1": 388, "optical_frequencies_at_gamma_cm-1": [62, 63, 79, 86, 96, 101, 121, 124, 132, 139, 183, 191, 197, 203, 222, 271, 271, 276, 276, 278, 280, 281, 292, 295, 301, 301, 315, 322, 326, 328, 330, 336, 336], "highest_longitudinal_frequency_at_gamma_cm-1": 388, "frequencies_at_zone_boundary_cm-1": {"q = (1, 0, 0) ≡ (0, 1, 0)": [47, 49, 62, 65, 78, 82, 88, 90, 94, 105, 120, 121, 137, 144, 189, 192, 207, 223, 270, 270, 276, 276, 279, 280, 290, 294, 305, 305, 309, 319, 326, 332, 333, 334, 354, 370], "q = (0, 0, 1/2)": [48, 48, 48, 48, 81, 81, 95, 95, 123, 123, 128, 128, 144, 144, 190, 190, 206, 206, 273, 273, 275, 275, 279, 279, 291, 291, 297, 297, 309, 309, 327, 327, 333, 333, 364, 364], "q = (1/2, 1/2, 0)": [52, 61, 72, 77, 81, 85, 90, 96, 108, 114, 122, 125, 131, 154, 179, 186, 196, 212, 270, 274, 275, 277, 278, 280, 286, 293, 299, 304, 314, 321, 329, 332, 333, 335, 346, 374], "q = (1/2, 1/2, 1/2)": [60, 61, 70, 71, 74, 77, 84, 89, 94, 101, 111, 114, 147, 158, 172, 184, 210, 212, 269, 273, 274, 275, 276, 278, 291, 294, 303, 311, 315, 326, 330, 331, 336, 342, 353, 366], "q = (1, 0, 1/2) ≡ (0, 1, 1/2)": [70, 70, 76, 76, 86, 86, 92, 92, 99, 99, 118, 118, 153, 153, 180, 180, 194, 194, 270, 270, 275, 275, 278, 278, 291, 291, 305, 305, 320, 320, 332, 332, 340, 340, 359, 359]}, "dispersion_cm-1": {"(ζ, 0, 0)": {"ζ = 0": [0, 0, 0, 62, 63, 79, 86, 96, 101, 121, 124, 132, 139, 183, 191, 197, 203, 221, 271, 271, 276, 278, 280, 281, 288, 294, 295, 301, 304, 315, 322, 328, 328, 335, 336, 388], "ζ = 1/2*": [46, 48, 74, 76, 84, 89, 89, 91, 98, 115, 127, 130, 136, 166, 169, 184, 198, 212, 271, 273, 276, 277, 279, 279, 288, 292, 298, 302, 315, 317, 326, 333, 334, 342, 350, 368], "ζ = 1": [47, 49, 62, 65, 78, 82, 88, 90, 94, 105, 120, 121, 137, 144, 189, 192, 207, 223, 270, 270, 276, 276, 279, 280, 290, 294, 305, 305, 309, 319, 326, 332, 333, 334, 354, 370]}, "(0, ζ, 0)": {"ζ = 0": [0, 0, 0, 62, 63, 79, 86, 96, 101, 121, 124, 132, 139, 184, 191, 197, 203, 222, 271, 272, 276, 277, 278, 280, 291, 292, 297, 301, 308, 315, 326, 326, 328, 330, 336, 388], "ζ = 1/2*": [25, 45, 65, 66, 73, 77, 87, 92, 93, 109, 116, 121, 132, 171, 193, 194, 205, 223, 270, 272, 275, 276, 279, 280, 292, 297, 299, 305, 307, 321, 325, 327, 330, 333, 341, 381], "ζ = 1": [47, 49, 62, 65, 78, 82, 88, 90, 94, 105, 120, 121, 137, 144, 189, 192, 207, 223, 270, 270, 276, 276, 279, 280, 290, 294, 305, 305, 309, 319, 326, 332, 333, 334, 354, 370]}, "(0, 0, ζ)": {"ζ = 0": [0, 0, 0, 62, 63, 79, 86, 96, 101, 121, 124, 132, 139, 183, 191, 197, 203, 221, 271, 272, 276, 277, 280, 281, 290, 294, 295, 301, 305, 315, 322, 328, 330, 334, 336, 386], "ζ = 1/4*": [26, 27, 59, 59, 68, 82, 83, 99, 100, 124, 126, 129, 135, 176, 190, 194, 204, 211, 272, 272, 276, 277, 279, 281, 292, 293, 294, 299, 306, 311, 330, 330, 330, 332, 344, 380], "ζ = 1/2": [48, 48, 48, 48, 81, 81, 95, 95, 123, 123, 128, 128, 144, 144, 190, 190, 206, 206, 273, 273, 275, 275, 279, 279, 291, 291, 297, 297, 309, 309, 327, 327, 333, 333, 364, 364]}}, "density_of_states": {"bin_width_cm-1": 20, "percent_of_modes": [0, 1, 3, 9, 10, 7, 5, 2, 3, 6, 4, 0, 0, 15, 8, 9, 11, 4, 2, 0]}, "mean_frequency_cm-1": 212, "mean_frequency_by_element_cm-1": {"Mg": 255, "Se": 137, "S": 235}, "debye_temperature_of_the_mean_frequency_K": 407, "widest_gap_cm-1": 46, "branch_groups": [{"branches": 18, "range_cm-1": [0, 223], "kinetic_energy_percent": {"Se": 56, "Mg": 27, "S": 18}}, {"branches": 18, "range_cm-1": [269, 388], "kinetic_energy_percent": {"Mg": 73, "S": 16, "Se": 11}}], "zero_point_energy_meV_per_atom": 39.4, "vibrational_free_energy_meV_per_atom": {"50 K": 39, "100 K": 36, "200 K": 19, "298 K": -7, "600 K": -128, "1000 K": -348}, "vibrational_entropy_J_per_K_mol_atoms": {"50 K": 3.3, "100 K": 9.6, "200 K": 21.2, "298 K": 29.7, "600 K": 46.2, "1000 K": 58.7}, "isochoric_heat_capacity_J_per_K_mol_atoms": {"50 K": 6.0, "100 K": 12.8, "200 K": 20.1, "298 K": 22.5, "600 K": 24.3, "1000 K": 24.7}, "isochoric_specific_heat_at_298_K_J_per_g_K": 0.514, "mean_on_site_force_constant_N_per_m": {"Mg": 104, "Se": 116, "S": 123}, "rms_displacement_along_one_axis_at_298_K_Å": {"Mg": 0.119, "Se": 0.112, "S": 0.109}, "rms_displacement_along_one_axis_at_0_K_Å": {"Mg": 0.06, "Se": 0.046, "S": 0.055}, "rms_displacement_by_axis_at_298_K_Å": {"Mg": {"a": 0.119, "b": 0.118, "c": 0.119}, "Se": {"a": 0.112, "b": 0.111, "c": 0.113}, "S": {"a": 0.109, "b": 0.108, "c": 0.108}}}, "ground_state": {"method": "r²SCAN+rVV10", "program": "dft", "energy_above_hull_meV_per_atom": 39, "magnetic_order": "none"}, "notes_on_the_results": {"notes": ["For the interpolation, each force constant, apart from the dipoles' part, which is summed by Ewald's method, is shared among its pair's periodic images, with weights that fall as the seventh power of their distance, and the shares are then adjusted to meet Born and Huang's conditions of rotational invariance and zero stress. That leaves the modes at the superlattice's own wavevectors as they were calculated.", "The zone's boundary is listed only where a wave doubles the cell. The softest mode there has 72% of its kinetic energy on Se and 24% on Mg.", "The dispersion's lines are in the reciprocal axes of the conventional cell, and run from Γ up to the wave that doubles the primitive cell. A point with * is interpolated, which is least sure for the lowest branches, and can make a real mode imaginary, or an imaginary one real. At ζ = 0 the longitudinal modes have their shift for that direction."]}, "run_times": {"this_property": ["r²SCAN+rVV10 single point (12 atoms, 4×4×4 k-mesh): 27 s on 4 vCPUs (AMD EPYC).", "r²SCAN+rVV10 single point, 162 runs: from 7 s (12 atoms, 4×4×4 k-mesh) to 23 s (24 atoms, 32 k-points) on 16 vCPUs (AMD EPYC), summing to 43 min.", "r²SCAN DFPT permittivity and Born charges with their ground state (12 atoms, 36 k-points, further k-points of its own for the field's response): 87 s on 4 vCPUs (Intel Xeon Platinum 8259CL).", "phonopy, phonon spectrum and thermal properties from given force constants (12 atoms): 11 s on 4 vCPUs (Intel Xeon).", "phonopy, phonon spectrum and thermal properties from given force constants (12 atoms): 27 s on 1 vCPU (Intel Xeon).", "phonopy, phonon density of states from given force constants (12 atoms): 10 s on 1 vCPU (Intel Xeon).", "phonopy, phonon dispersion from given force constants (12 atoms): 1 s on 1 vCPU (Intel Xeon).", "Together these used 12 vCPU-hours."]}}